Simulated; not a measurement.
{"formula": "Sr3ScRhO6", "space_group": "R-3c", "property": "band gap", "method": {"name": "HSE06, without phonons or spin–orbit coupling, but for the values that name the coupling", "program": "dft", "known_error": "In our tests on 13 compounds of Ru, Rh or Os without moments, to which it gave under 2.3 eV, HSE06's gap was always wider than the measured one, by 0.35 eV on average."}, "notes": ["If this gap lies between the filled and the empty d levels of Rh, excitations within that shell can absorb light far below it.", "HSE06's band edges were sought on its k-mesh, at points where the ground state's bands lie at or near their edges, and where its own levels pointed to a narrower gap. So a place that symmetry doesn't fix is usually taken from those bands, and is only rough.", "Coordinates of k are in the reciprocal axes of the conventional cell."], "structure": {"cell": {"a": 9.681, "c": 11.036}, "sites": [["Sr", "18e", 0.3695, 0, 0.25], ["Sc", "6a", 0, 0, 0.25], ["Rh", "6b", 0, 0, 0], ["O", "36f", 0.0206, 0.1733, 0.381]], "relaxed_in": "r²SCAN", "starting_structure": "a calculated one from the Materials Project"}, "values": {"band_gap_eV": 4.21, "gap_type": "indirect", "valence_top_at": "Γ", "conduction_bottom_at": "near k = (0.33, 0.03, 0.15)", "least_direct_gap_eV": 4.26, "least_direct_gap_at": "Γ", "band_gap_with_spin_orbit_eV": 4.2}, "ground_state": {"method": "r²SCAN", "program": "dft", "energy_above_hull_meV_per_atom": 0, "band_gap_eV": 2.76, "magnetic_order": "none"}, "notes_on_the_results": {"notes": ["At their nearest, the two edges' k-points lie 0.27 Å⁻¹ apart.", "The gap with spin–orbit coupling is HSE06's, less the 0.01 eV that the coupling takes from the gap in r²SCAN on this structure."]}, "run_times": {"this_property": ["HSE06 single point with band energies (22 atoms, 32 k-points, bands at 1 k-point): 62 s on 16 vCPUs (AMD EPYC).", "r²SCAN+SOC single point with band energies (22 atoms, 32 k-points, with a search for the band edges): 4.3 min on 16 vCPUs (AMD EPYC).", "Together these used 86 vCPU-minutes.", "Of these, the runs added for a study of the band edges with spin–orbit coupling used 69 vCPU-minutes."]}}